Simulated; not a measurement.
{"formula": "Hf2Se3S3", "space_group": "Pm", "property": "spin–orbit splittings at the band edges", "method": {"name": "r²SCAN with spin–orbit coupling", "program": "dft", "known_error": "In our tests on 11 semiconductors with no atom heavier than tellurium, r²SCAN's split-off energies were typically 5% under the measured ones (in Carrier and Wei, arXiv:cond-mat/0403409), while its gaps are usually too narrow, and its spin splittings have had only one test against measurement (Sakano et al., arXiv:1205.3005)."}, "notes": ["The bands, and so the gap, were made self-consistent with spin–orbit coupling, with no atom moved.", "Coordinates of k are in the reciprocal axes of the conventional cell."], "caution": "The crystal's structure or ground state is in some doubt; see the notes after the results.", "values": {"r²SCAN_gap_without_the_coupling_eV": 0.82, "r²SCAN_gap_with_the_coupling_eV": 0.75, "valence_top_at": "Γ", "conduction_bottom_at": "near k = (0.5, 0.01, −0.49)", "valence_spin_splitting_meV": 0, "valence_spin_splitting_coefficient_α_eV_Å": 0.05, "conduction_spin_splitting_meV": 3, "conduction_spin_splitting_coefficient_α_eV_Å": 0.1}, "structure": {"cell": {"a": 5.304, "b": 3.669, "c": 9.308, "beta": 97.9}, "sites": [["Hf", "1a", 0, 0, 0], ["Hf", "1b", 0.425, 0.5, 0.6785], ["Se", "1a", 0.1709, 0, 0.4957], ["Se", "1a", 0.4748, 0, 0.8953], ["Se", "1b", 0.9495, 0.5, 0.7838], ["S", "1a", 0.5958, 0, 0.5216], ["S", "1b", 0.238, 0.5, 0.1625], ["S", "1b", 0.8454, 0.5, 0.1655]], "relaxed_in": "r²SCAN+rVV10", "starting_structure": "a calculated one from the Materials Project"}, "ground_state": {"method": "r²SCAN+rVV10", "program": "dft", "energy_above_hull_meV_per_atom": 63, "magnetic_order": "none"}, "notes_on_the_results": {"notes": ["Without the coupling, neither edge is a threefold level that lies clear of the other bands, so no split-off energy is given.", "Spins at the valence edge: the band's two branches lie within 1 meV of each other. Near Γ they part by 2αk, with a linear coefficient α of 0.05 eV Å along [0 1 0], under 0.05 along [3 0 1], and next to nothing at right angles to both. The spins mix Rashba's pattern with Dresselhaus's. Their component along any one axis makes up at most 74% of their squared length, with each direction of k weighted by its splitting squared. But the spin–orbit field that splits the branches keeps less to one axis than the spins do, since they follow it more fully along some axes than along others. The field's share, which is the largest α² over the sum of α² along α's three principal axes, is 61%, and counts as the overall share. Rashba's pattern makes up 31% of the spins' squared length, with the same weights.", "Spins at the conduction edge: the band's two branches lie 3.0 meV apart. The edge lies 0.024 Å⁻¹ from the zone-boundary point k = (0.5, 0, −0.5), where time reversal makes them meet, and under 1 meV lower than the band there. Near that point they part by 2αk, with a linear coefficient α of 0.10 eV Å roughly along [3 0 −1], 0.06 along [0 1 0], and next to nothing at right angles to both. The spins mix Rashba's pattern with Dresselhaus's. Their component along any one axis makes up at most 73% of their squared length, with each direction of k weighted by its splitting squared. Rashba's pattern makes up 40% of the spins' squared length, with the same weights.", "The remaining notes are on the crystal's structure and ground state.", "At its size, the gap in r²SCAN+rVV10 is typically 20 to 40% too narrow, by our tests, and can be under half the real one."]}, "run_times": {"this_property": ["r²SCAN single point, 2 runs (8 atoms): 5 s (48 k-points) and 33 s (210 k-points) on 4 vCPUs.", "r²SCAN single point with band energies (8 atoms, 126 k-points, bands at 189 k-points): 30 s on 4 vCPUs (Intel Xeon 6975P-C).", "r²SCAN single point with band energies (8 atoms, 126 k-points, bands at 15 k-points): 3 s on one H100 GPU.", "r²SCAN+SOC single point with band energies (8 atoms, 80 k-points, with a search for the band edges over many further k-points): 42 s on 16 vCPUs (AMD EPYC).", "Together these used 16 vCPU-minutes and 3 s of an H100."]}}